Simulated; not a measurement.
{"material": "α-FeSi₂ on H-terminated diamond(110)", "family": "contacts to diamond", "design": {"semiconductor": "diamond", "face": "(110)", "contact": "alpha-FeSi2", "termination": "H"}, "name": "α-FeSi₂ on H-terminated diamond(110)", "semiconductor": "diamond", "semiconductor_face": "(110)", "contact": "alpha-FeSi2", "contact_structure": "tetragonal", "contact_space_group": "P4/mmm", "spin": "none, so any magnetic order is left out", "terminating_element": "H", "segregated_element": null, "method": "Periodic cells of alternating semiconductor and contact, each with two interfaces and its own orientation of the contact, which takes the strain. The learned potential PET-MAD chose each cell's endings and arrangement. Our DFT code then relaxed all but the semiconductor's middle in r²SCAN (PAW, 480 eV). A barrier joins r²SCAN's Fermi level to the bulk's HSE06 band edges through the electrostatic potential in that middle, with spin–orbit coupling in the valence edge. It and the interface energy are means of the cell's two interfaces. The interface energy is against the bulk semiconductor and the strained contact, whose strain energy is the learned potential's, at the chemical potentials given, which are in the middle of any range that is left free, and against the pure element for any added atoms. That with no reservoir has each cell at the potentials that favour it least, of those that the two crystals allow. A relaxation has settled once its forces are under 0.12 eV/Å and the next step promises under 0.03 eV, or once they are under 0.35 eV/Å and two steps have gained under 0.03 eV.", "check_against_measurements": {"summary": "This method failed its comparison with measurements on such contacts. Against published hole barriers of 38 contacts on bare or terminated diamond, it was 0.62 eV off (root mean square), and 0.31 eV too high on average. The difference between two contacts or terminations was 0.66 eV off, which ties with the 0.67 eV of predicting none. Compounds and interface energies are unchecked. That comparison came before terminated faces were made to keep their order, and a rerun of most of those cases was no better. The calculated gap is 5.30 eV, against a measured 5.47 (as quoted by Baumann and Nemanich, Journal of Applied Physics 83, 2072, 1998). So these values are this method's, and aren't known to be a real contact's.", "properties": {}}, "notes": ["every interface is clean and at 0 K; the search lets the outer 3 to 4 Å of each crystal mix, which for a reactive metal can take up most or all of the contact, as that may be only 11 Å thick", "the search is short and can miss the lowest arrangement, and the barriers have no image lowering or band bending", "the k-mesh is shifted to leave out the zone's centre, so states at a band's very edge aren't sampled; a negative barrier means that the Fermi level lies in the band, and its size is rough", "VASP supplied the band edges' small steps from the k-mesh to the true extrema, and the spin–orbit shift", "each face has one terminating atom for each of its outer atoms, and the search favoured arrangements that keep that layer on it under the contact"], "caution": "Some of these results are doubtful; see the notes after them.", "electron_barrier_eV": 4.81, "hole_barrier_eV": 0.49, "hse06_band_gap_eV": 5.3, "interface_energy_J_per_m2": 1.29, "interface_energy_with_no_reservoir_J_per_m2": 1.32, "values_are": "means over the cells", "cells_without_a_result": 0, "barrier_standard_error_eV": 0.07, "barrier_standard_error_is": "from the 0.14 eV by which such a contact's cells usually scatter", "chemical_potentials_against_the_elements_eV": {"C": 0.0, "Fe": -0.32, "Si": -0.16}, "cells": [{"contact_face": "(001)", "contact_strains_percent": [4.9, -1.1], "area_angstrom2": 44.8, "formula": "C150H20Fe18Si32", "electron_barrier_eV": 4.88, "hole_barrier_eV": 0.41, "interface_energy_J_per_m2": 1.1, "rough_electron_barriers_at_the_semiconductors_upper_and_lower_faces_from_the_field_in_its_middle_eV": [4.94, 4.83], "k_mesh": [4, 4, 1], "largest_force_eV_per_angstrom": 0.323, "relaxation_settled": true, "thickest_mixed_layer_angstrom": 0.0, "contact_atoms": 50, "contact_atoms_over_3.6_angstrom_from_the_semiconductors": 50, "structure_from_the_learned_potential": {"lattice_angstrom": [[-5.035, 3.561, 0.0], [-2.518, -7.121, 0.0], [2.465, -1.126, 37.984]], "species": ["Si", "Si", "Si", "Si", "Si", "Si", "Fe", "Fe", "Fe", "Fe", "Fe", "Fe", "Si", "Si", "Si", "Si", "H", "H", "H", "H", "H", "H", "H", "H", "H", "H", "C", "C", "C", "C", "C", "C", "C", "C", "C", "C", "C", "C", "C", "C", "C", "C", "C", "C", "C", "C", "C", "C", "C", "C", "C", "C", "C", "C", "C", "C", "C", "C", "C", "C", "C", "C", "C", "C", "C", "C", "C", "C", "C", "C", "C", "C", "C", "C", "C", "C", "C", "C", "C", "C", "C", "C", "C", "C", "C", "C", "C", "C", "C", "C", "C", "C", "C", "C", "C", "C", "C", "C", "C", "C", "C", "C", "C", "C", "C", "C", "C", "C", "C", "C", "C", "C", "C", "C", "C", "C", "C", "C", "C", "C", "C", "C", "C", "C", "C", "C", "C", "C", "C", "C", "C", "C", "C", "C", "C", "C", "C", "C", "C", "C", "C", "C", "C", "C", "C", "C", "C", "C", "C", "C", "C", "C", "C", "C", "C", "C", "C", "C", "C", "C", "C", "C", "C", "C", "C", "C", "C", "C", "C", "C", "C", "C", "C", "C", "C", "C", "H", "H", "H", "H", "H", "H", "H", "H", "H", "H", "Si", "Si", "Si", "Si", "Fe", "Fe", "Fe", "Fe", "Fe", "Fe", "Si", "Si", "Si", "Si", "Si", "Si", "Si", "Si", "Si", "Si", "Si", "Si", "Fe", "Fe", "Fe", "Fe", "Fe", "Fe", "Si", "Si", "Si", "Si", "Si", "Si"], "cartesian_positions_angstrom": [[-1.835, -3.652, -15.927], [-5.6, -2.474, -15.924], [-0.577, -0.092, -15.927], [-4.34, 1.094, -15.928], [-3.087, -1.28, -15.843], [-4.349, -4.841, -15.839], [-2.429, -5.446, -14.64], [-5.001, -0.677, -14.644], [-1.171, -1.885, -14.64], [-6.263, -4.237, -14.632], [-3.715, -3.06, -14.618], [-2.46, 0.5, -14.617], [-5.56, -2.464, -13.346], [-1.864, -3.652, -13.349], [-0.617, -0.089, -13.349], [-4.311, 1.091, -13.345], [-5.043, -3.87, -10.325], [-3.778, -2.36, -10.335], [-3.781, -5.928, -10.327], [-2.516, -0.309, -10.334], [-5.039, -0.325, -10.337], [-5.039, 3.247, -10.327], [-6.3, -2.362, -10.329], [-1.265, -2.353, -10.336], [-3.781, 1.194, -10.324], [-2.527, -3.87, -10.323], [-3.778, -1.764, -9.418], [-3.781, -5.325, -9.416], [-5.041, -4.471, -9.412], [-5.039, -0.914, -9.416], [-2.521, -0.908, -9.419], [-1.263, -1.763, -9.415], [-6.299, -1.764, -9.414], [-5.04, 2.65, -9.411], [-3.782, 1.795, -9.412], [-2.523, -4.472, -9.412], [-3.778, -2.673, -8.184], [-2.521, 0.003, -8.187], [-2.52, -3.56, -8.185], [-5.037, -3.559, -8.183], [-5.04, -0.002, -8.187], [-2.52, -7.119, -8.183], [-1.261, -2.674, -8.184], [-1.261, 0.888, -8.185], [-3.783, 0.886, -8.182], [-6.296, -2.674, -8.185], [-3.778, -1.781, -6.923], [-2.518, -0.888, -6.925], [-3.78, 1.777, -6.92], [-5.038, -4.45, -6.921], [-5.037, 2.672, -6.923], [-2.52, -4.448, -6.922], [-5.037, -0.89, -6.924], [-6.297, -1.781, -6.925], [-3.778, -5.342, -6.923], [-1.26, -1.782, -6.924], [-7.555, -3.559, -5.663], [-2.518, -3.561, -5.662], [-6.296, -2.669, -5.664], [-3.778, 0.889, -5.66], [-1.259, -2.67, -5.664], [-2.52, -0.0, -5.664], [-1.262, 0.891, -5.663], [-5.036, -0.001, -5.663], [-3.776, -2.67, -5.662], [-5.036, -3.559, -5.663], [-1.258, -1.78, -4.404], [-5.036, 2.673, -4.404], [-3.776, -1.78, -4.404], [-6.294, -1.784, -4.404], [-5.036, -4.449, -4.404], [-2.517, -0.889, -4.405], [-5.037, -0.891, -4.405], [-3.778, 1.781, -4.404], [-2.516, -4.452, -4.404], [-3.777, -5.34, -4.405], [-2.518, 0.0, -3.147], [-3.777, -2.67, -3.147], [-5.036, -3.561, -3.147], [-3.777, 0.89, -3.147], [0.0, 0.0, -3.147], [-1.259, -2.67, -3.147], [-2.518, -3.561, -3.147], [-1.259, 0.89, -3.147], [-5.036, 0.0, -3.147], [-6.294, -2.67, -3.147], [-3.777, -5.341, -1.888], [-2.518, -0.89, -1.888], [-3.777, -1.78, -1.888], [-5.036, -4.451, -1.888], [-6.294, -1.78, -1.888], [-5.036, 2.67, -1.888], [-1.259, -1.78, -1.888], [-2.518, -4.451, -1.888], [-3.777, 1.78, -1.888], [-5.036, -0.89, -1.888], [-2.518, -3.561, -0.629], [-1.259, 0.89, -0.629], [-2.518, 0.0, -0.629], [-3.777, -2.67, -0.629], [-5.036, 0.0, -0.629], [-6.294, -2.67, -0.629], [0.0, 0.0, -0.629], [-1.259, -2.67, -0.629], [-5.036, -3.561, -0.629], [-3.777, 0.89, -0.629], [-1.259, -1.78, 0.629], [-2.518, -4.451, 0.629], [-3.777, -5.341, 0.629], [-2.518, -0.89, 0.629], [-3.777, 1.78, 0.629], [-5.036, -0.89, 0.629], [-6.294, -1.78, 0.629], [-5.036, 2.67, 0.629], [-3.777, -1.78, 0.629], [-5.036, -4.451, 0.629], [0.0, 0.0, 1.888], [-1.259, -2.67, 1.888], [-2.518, -3.561, 1.888], [-1.259, 0.89, 1.888], [-5.036, -3.561, 1.888], [-3.777, 0.89, 1.888], [-5.036, 0.0, 1.888], [-6.294, -2.67, 1.888], [-2.518, 0.0, 1.888], [-3.777, -2.67, 1.888], [-6.294, -1.78, 3.147], [-5.036, 2.67, 3.147], [-1.259, -1.78, 3.147], [-2.518, -4.451, 3.147], [-3.777, -1.78, 3.147], [-5.036, -4.451, 3.147], [-3.777, 1.78, 3.147], [-5.036, -0.89, 3.147], [-3.777, -5.341, 3.147], [-2.518, -0.89, 3.147], [-1.255, -2.672, 4.402], [-2.514, -7.121, 4.403], [-2.514, -3.561, 4.402], [-6.288, -2.674, 4.402], [-5.03, -3.563, 4.404], [-1.255, 0.89, 4.405], [-2.513, 0.0, 4.403], [-5.031, -0.0, 4.402], [-3.772, 0.889, 4.403], [-3.773, -2.672, 4.402], [-1.252, -1.78, 5.66], [-6.287, -1.78, 5.658], [-2.51, -4.45, 5.659], [-2.511, -0.888, 5.661], [-3.77, -1.78, 5.66], [-5.028, -0.888, 5.66], [-3.77, -5.34, 5.663], [-5.029, -4.451, 5.662], [-5.027, 2.67, 5.66], [-3.769, 1.779, 5.661], [-2.508, -3.558, 6.918], [-3.767, -2.674, 6.92], [-1.248, -2.675, 6.918], [-1.245, 0.886, 6.922], [-6.283, -2.674, 6.918], [-5.025, -3.56, 6.922], [-2.505, 0.003, 6.922], [-5.023, 0.002, 6.921], [-3.764, 0.886, 6.921], [0.013, 0.0, 6.922], [-3.762, -5.322, 8.151], [-6.28, -1.76, 8.145], [-5.02, -0.913, 8.146], [-3.761, -1.76, 8.147], [-2.504, -4.473, 8.143], [-5.02, -4.471, 8.152], [-2.504, -0.909, 8.15], [-1.244, -1.758, 8.144], [-3.762, 1.8, 8.151], [-5.02, 2.651, 8.153], [-5.016, -0.316, 9.06], [-6.276, -2.356, 9.06], [-3.756, -5.913, 9.071], [-2.501, -3.882, 9.061], [-3.766, -2.356, 9.062], [-1.25, -2.357, 9.058], [-5.016, -3.878, 9.071], [-2.509, -0.318, 9.07], [-3.766, 1.203, 9.068], [-5.02, 3.238, 9.074], [-3.161, -3.655, 12.043], [-4.385, -1.143, 12.048], [-5.628, 1.176, 12.122], [-6.96, -2.422, 12.126], [-5.034, -2.969, 13.34], [-2.514, -1.834, 13.345], [-5.034, 2.937, 13.403], [-6.293, -0.624, 13.438], [-3.717, -5.331, 13.474], [-3.83, 0.529, 13.475], [-5.661, -4.769, 14.604], [-1.887, -0.031, 14.605], [-3.14, -3.556, 14.688], [-4.409, -1.244, 14.688], [-5.664, 1.177, 14.708], [-6.921, -2.418, 14.707], [-1.886, -0.042, 16.977], [-5.668, 1.157, 17.032], [-4.404, -1.231, 17.022], [-3.144, -3.584, 17.022], [-6.915, -2.412, 17.031], [-5.659, -4.773, 16.976], [-2.511, -1.812, 18.386], [-6.291, -0.626, 18.394], [-5.034, -3.001, 18.386], [-3.775, -5.374, 18.363], [-5.031, 2.934, 18.388], [-3.77, 0.562, 18.363], [-1.881, -0.025, 19.728], [-5.658, 1.158, 19.772], [-4.402, -1.212, 19.733], [-3.146, -3.596, 19.734], [-6.925, -2.407, 19.773], [-5.665, -4.782, 19.728]]}, "structure_relaxed_in_r2scan": {"lattice_angstrom": [[-5.035, 3.561, 0.0], [-2.518, -7.121, 0.0], [2.456, -1.123, 37.968]], "species": ["Si", "Si", "Si", "Si", "Si", "Si", "Fe", "Fe", "Fe", "Fe", "Fe", "Fe", "Si", "Si", "Si", "Si", "H", "H", "H", "H", "H", "H", "H", "H", "H", "H", "C", "C", "C", "C", "C", "C", "C", "C", "C", "C", "C", "C", "C", "C", "C", "C", "C", "C", "C", "C", "C", "C", "C", "C", "C", "C", "C", "C", "C", "C", "C", "C", "C", "C", "C", "C", "C", "C", "C", "C", "C", "C", "C", "C", "C", "C", "C", "C", "C", "C", "C", "C", "C", "C", "C", "C", "C", "C", "C", "C", "C", "C", "C", "C", "C", "C", "C", "C", "C", "C", "C", "C", "C", "C", "C", "C", "C", "C", "C", "C", "C", "C", "C", "C", "C", "C", "C", "C", "C", "C", "C", "C", "C", "C", "C", "C", "C", "C", "C", "C", "C", "C", "C", "C", "C", "C", "C", "C", "C", "C", "C", "C", "C", "C", "C", "C", "C", "C", "C", "C", "C", "C", "C", "C", "C", "C", "C", "C", "C", "C", "C", "C", "C", "C", "C", "C", "C", "C", "C", "C", "C", "C", "C", "C", "C", "C", "C", "C", "C", "C", "H", "H", "H", "H", "H", "H", "H", "H", "H", "H", "Si", "Si", "Si", "Si", "Fe", "Fe", "Fe", "Fe", "Fe", "Fe", "Si", "Si", "Si", "Si", "Si", "Si", "Si", "Si", "Si", "Si", "Si", "Si", "Fe", "Fe", "Fe", "Fe", "Fe", "Fe", "Si", "Si", "Si", "Si", "Si", "Si"], "cartesian_positions_angstrom": [[-1.82, -3.646, -15.885], [-5.612, -2.473, -15.885], [-0.563, -0.088, -15.887], [-4.352, 1.09, -15.887], [-3.085, -1.279, -15.797], [-4.347, -4.841, -15.797], [-2.426, -5.436, -14.592], [-5.006, -0.684, -14.592], [-1.166, -1.875, -14.588], [-6.266, -4.244, -14.588], [-3.716, -3.06, -14.581], [-2.458, 0.501, -14.579], [-5.567, -2.482, -13.299], [-1.866, -3.638, -13.299], [-0.608, -0.075, -13.298], [-4.307, 1.077, -13.299], [-5.042, -3.872, -10.342], [-3.786, -2.358, -10.339], [-3.782, -5.91, -10.333], [-2.526, -0.314, -10.34], [-5.041, -0.319, -10.343], [-5.041, 3.24, -10.336], [-6.297, -2.358, -10.334], [-1.27, -2.347, -10.334], [-3.778, 1.208, -10.331], [-2.523, -3.877, -10.333], [-3.785, -1.764, -9.423], [-3.782, -5.318, -9.416], [-5.041, -4.464, -9.424], [-5.042, -0.909, -9.424], [-2.528, -0.907, -9.423], [-1.267, -1.758, -9.415], [-6.3, -1.763, -9.416], [-5.04, 2.648, -9.417], [-3.779, 1.8, -9.413], [-2.521, -4.47, -9.415], [-3.781, -2.674, -8.191], [-2.518, 0.001, -8.189], [-2.522, -3.557, -8.185], [-5.039, -3.56, -8.187], [-5.041, -0.003, -8.189], [-2.522, -7.127, -8.184], [-1.262, -2.675, -8.188], [-1.258, 0.886, -8.188], [-3.781, 0.881, -8.188], [-6.3, -2.68, -8.19], [-3.781, -1.783, -6.927], [-2.524, -0.887, -6.924], [-3.781, 1.775, -6.926], [-5.041, -4.451, -6.923], [-5.04, 2.666, -6.92], [-2.517, -4.45, -6.923], [-5.039, -0.892, -6.923], [-6.297, -1.785, -6.929], [-3.779, -5.339, -6.929], [-1.267, -1.78, -6.928], [-7.557, -3.558, -5.665], [-2.519, -3.556, -5.667], [-6.296, -2.669, -5.666], [-3.781, 0.891, -5.664], [-1.259, -2.665, -5.666], [-2.52, 0.004, -5.667], [-1.261, 0.895, -5.667], [-5.04, -0.001, -5.666], [-3.778, -2.667, -5.664], [-5.037, -3.559, -5.665], [-1.261, -1.777, -4.405], [-5.034, 2.671, -4.407], [-3.777, -1.779, -4.404], [-6.298, -1.781, -4.406], [-5.034, -4.449, -4.406], [-2.519, -0.886, -4.408], [-5.037, -0.891, -4.406], [-3.776, 1.781, -4.406], [-2.517, -4.447, -4.409], [-3.776, -5.34, -4.406], [-2.518, 0.0, -3.147], [-3.777, -2.67, -3.147], [-5.036, -3.561, -3.147], [-3.777, 0.89, -3.147], [0.0, 0.0, -3.147], [-1.259, -2.67, -3.147], [-2.518, -3.561, -3.147], [-1.259, 0.89, -3.147], [-5.036, 0.0, -3.147], [-6.294, -2.67, -3.147], [-3.777, -5.341, -1.888], [-2.518, -0.89, -1.888], [-3.777, -1.78, -1.888], [-5.036, -4.451, -1.888], [-6.294, -1.78, -1.888], [-5.036, 2.67, -1.888], [-1.259, -1.78, -1.888], [-2.518, -4.451, -1.888], [-3.777, 1.78, -1.888], [-5.036, -0.89, -1.888], [-2.518, -3.561, -0.629], [-1.259, 0.89, -0.629], [-2.518, 0.0, -0.629], [-3.777, -2.67, -0.629], [-5.036, 0.0, -0.629], [-6.294, -2.67, -0.629], [0.0, 0.0, -0.629], [-1.259, -2.67, -0.629], [-5.036, -3.561, -0.629], [-3.777, 0.89, -0.629], [-1.259, -1.78, 0.629], [-2.518, -4.451, 0.629], [-3.777, -5.341, 0.629], [-2.518, -0.89, 0.629], [-3.777, 1.78, 0.629], [-5.036, -0.89, 0.629], [-6.294, -1.78, 0.629], [-5.036, 2.67, 0.629], [-3.777, -1.78, 0.629], [-5.036, -4.451, 0.629], [0.0, 0.0, 1.888], [-1.259, -2.67, 1.888], [-2.518, -3.561, 1.888], [-1.259, 0.89, 1.888], [-5.036, -3.561, 1.888], [-3.777, 0.89, 1.888], [-5.036, 0.0, 1.888], [-6.294, -2.67, 1.888], [-2.518, 0.0, 1.888], [-3.777, -2.67, 1.888], [-6.294, -1.78, 3.147], [-5.036, 2.67, 3.147], [-1.259, -1.78, 3.147], [-2.518, -4.451, 3.147], [-3.777, -1.78, 3.147], [-5.036, -4.451, 3.147], [-3.777, 1.78, 3.147], [-5.036, -0.89, 3.147], [-3.777, -5.341, 3.147], [-2.518, -0.89, 3.147], [-1.254, -2.67, 4.406], [-2.513, -7.122, 4.407], [-2.515, -3.558, 4.405], [-6.291, -2.668, 4.408], [-5.036, -3.563, 4.408], [-1.256, 0.886, 4.404], [-2.518, 0.0, 4.407], [-5.033, -0.002, 4.406], [-3.776, 0.891, 4.407], [-3.777, -2.673, 4.406], [-1.26, -1.779, 5.664], [-6.295, -1.775, 5.665], [-2.521, -4.447, 5.664], [-2.516, -0.883, 5.67], [-3.772, -1.78, 5.662], [-5.031, -0.889, 5.667], [-3.774, -5.346, 5.664], [-5.029, -4.45, 5.668], [-5.033, 2.669, 5.665], [-3.771, 1.782, 5.665], [-2.515, -3.557, 6.927], [-3.775, -2.673, 6.925], [-1.258, -2.669, 6.927], [-1.254, 0.887, 6.929], [-6.291, -2.673, 6.923], [-5.034, -3.558, 6.931], [-2.517, 0.01, 6.932], [-5.038, 0.002, 6.93], [-3.78, 0.888, 6.925], [0.004, 0.003, 6.926], [-3.777, -5.33, 8.166], [-6.294, -1.757, 8.15], [-5.03, -0.914, 8.156], [-3.771, -1.765, 8.158], [-2.522, -4.473, 8.155], [-5.031, -4.473, 8.161], [-2.514, -0.91, 8.157], [-1.255, -1.761, 8.159], [-3.773, 1.795, 8.159], [-5.03, 2.649, 8.156], [-5.028, -0.318, 9.073], [-6.293, -2.349, 9.069], [-3.775, -5.922, 9.084], [-2.526, -3.882, 9.076], [-3.772, -2.358, 9.076], [-1.255, -2.355, 9.077], [-5.029, -3.88, 9.078], [-2.515, -0.317, 9.074], [-3.774, 1.204, 9.077], [-5.03, 3.24, 9.074], [-3.172, -3.688, 12.043], [-4.377, -1.115, 12.046], [-5.587, 1.214, 12.055], [-6.998, -2.459, 12.054], [-5.03, -2.964, 13.273], [-2.519, -1.84, 13.272], [-5.034, 2.938, 13.391], [-6.292, -0.622, 13.368], [-3.735, -5.353, 13.443], [-3.815, 0.549, 13.445], [-5.672, -4.738, 14.599], [-1.878, -0.066, 14.599], [-3.152, -3.558, 14.65], [-4.398, -1.247, 14.651], [-5.665, 1.158, 14.675], [-6.92, -2.402, 14.674], [-1.89, -0.036, 16.973], [-5.672, 1.154, 17.014], [-4.408, -1.223, 17.002], [-3.144, -3.581, 17.001], [-6.916, -2.397, 17.014], [-5.662, -4.768, 16.973], [-2.516, -1.808, 18.378], [-6.294, -0.622, 18.397], [-5.036, -2.996, 18.378], [-3.776, -5.371, 18.359], [-5.035, 2.939, 18.374], [-3.776, 0.567, 18.359], [-1.886, -0.024, 19.74], [-5.66, 1.163, 19.788], [-4.404, -1.21, 19.747], [-3.149, -3.594, 19.747], [-6.928, -2.406, 19.788], [-5.666, -4.78, 19.74]]}}, {"contact_face": "(100)", "contact_strains_percent": [-0.5, -1.3], "area_angstrom2": 53.8, "formula": "C156H24Fe20Si40", "electron_barrier_eV": 4.64, "hole_barrier_eV": 0.65, "interface_energy_J_per_m2": 1.59, "k_mesh": [6, 4, 1], "largest_force_eV_per_angstrom": 0.348, "relaxation_settled": true, "thickest_mixed_layer_angstrom": 0.0, "contact_atoms": 60, "contact_atoms_over_3.6_angstrom_from_the_semiconductors": 56, "structure_from_the_learned_potential": {"lattice_angstrom": [[5.035, 0.0, 0.0], [0.0, 10.682, 0.0], [2.509, 0.018, 33.685]], "species": ["Fe", "Fe", "Fe", "Fe", "Si", "Si", "Si", "Si", "Si", "Si", "Si", "Si", "Fe", "Fe", "H", "H", "H", "H", "H", "H", "H", "H", "H", "H", "H", "H", "C", "C", "C", "C", "C", "C", "C", "C", "C", "C", "C", "C", "C", "C", "C", "C", "C", "C", "C", "C", "C", "C", "C", "C", "C", "C", "C", "C", "C", "C", "C", "C", "C", "C", "C", "C", "C", "C", "C", "C", "C", "C", "C", "C", "C", "C", "C", "C", "C", "C", "C", "C", "C", "C", "C", "C", "C", "C", "C", "C", "C", "C", "C", "C", "C", "C", "C", "C", "C", "C", "C", "C", "C", "C", "C", "C", "C", "C", "C", "C", "C", "C", "C", "C", "C", "C", "C", "C", "C", "C", "C", "C", "C", "C", "C", "C", "C", "C", "C", "C", "C", "C", "C", "C", "C", "C", "C", "C", "C", "C", "C", "C", "C", "C", "C", "C", "C", "C", "C", "C", "C", "C", "C", "C", "C", "C", "C", "C", "C", "C", "C", "C", "C", "C", "C", "C", "C", "C", "C", "C", "C", "C", "C", "C", "C", "C", "C", "C", "C", "C", "C", "C", "C", "C", "C", "C", "H", "H", "H", "H", "H", "H", "H", "H", "H", "H", "H", "H", "Fe", "Fe", "Si", "Si", "Si", "Si", "Si", "Si", "Si", "Si", "Fe", "Fe", "Fe", "Fe", "Si", "Si", "Si", "Si", "Si", "Si", "Si", "Si", "Fe", "Fe", "Fe", "Fe", "Si", "Si", "Si", "Si", "Si", "Si", "Si", "Si", "Fe", "Fe", "Fe", "Fe", "Si", "Si", "Si", "Si", "Si", "Si", "Si", "Si"], "cartesian_positions_angstrom": [[4.517, 0.492, -12.247], [4.515, 5.832, -12.243], [4.517, 3.164, -12.223], [4.518, 8.502, -12.215], [0.794, 1.847, -10.778], [3.197, 1.845, -10.771], [3.193, 4.482, -10.773], [3.202, 7.188, -10.765], [0.791, 4.477, -10.769], [0.803, 9.826, -10.769], [0.799, 7.184, -10.766], [3.206, 9.824, -10.766], [4.513, 5.833, -9.584], [4.519, 0.494, -9.586], [0.029, 10.358, -7.83], [3.744, 1.206, -7.825], [5.035, 3.236, -7.824], [1.262, 1.222, -7.822], [1.246, 8.338, -7.83], [2.529, 3.224, -7.831], [2.504, 10.344, -7.824], [3.771, 8.343, -7.824], [2.507, 6.794, -7.817], [1.268, 4.756, -7.813], [0.016, 6.84, -7.809], [3.768, 4.736, -7.812], [5.038, 2.657, -6.895], [1.259, 1.799, -6.888], [1.26, 5.347, -6.891], [2.518, 2.651, -6.898], [1.253, 8.912, -6.898], [2.514, 6.214, -6.888], [2.507, 9.77, -6.892], [3.768, 8.916, -6.893], [-0.001, 6.201, -6.887], [3.773, 5.356, -6.887], [3.779, 1.809, -6.878], [5.031, 9.76, -6.879], [5.032, 7.123, -5.666], [5.036, 0.007, -5.667], [3.777, 0.882, -5.665], [1.254, 8.007, -5.664], [2.518, 3.562, -5.664], [1.261, 0.883, -5.666], [1.257, 4.441, -5.658], [3.778, 4.441, -5.66], [2.517, 7.127, -5.66], [5.034, 3.561, -5.662], [2.519, 0.001, -5.668], [3.777, 8.007, -5.662], [2.516, 2.671, -4.407], [1.256, 8.899, -4.408], [5.031, 6.23, -4.406], [5.033, 9.789, -4.405], [5.033, 2.671, -4.408], [3.774, 5.339, -4.404], [1.257, 1.775, -4.408], [3.774, 1.779, -4.406], [2.517, 6.234, -4.406], [1.256, 5.339, -4.406], [2.516, 9.793, -4.406], [3.775, 8.9, -4.409], [0.0, 7.121, -3.147], [3.777, 4.451, -3.147], [0.0, 0.0, -3.147], [3.777, 8.011, -3.147], [0.0, 3.561, -3.147], [3.777, 0.89, -3.147], [2.518, 7.121, -3.147], [1.259, 4.451, -3.147], [2.518, 0.0, -3.147], [1.259, 8.011, -3.147], [2.518, 3.561, -3.147], [1.259, 0.89, -3.147], [1.259, 8.902, -1.888], [0.0, 6.231, -1.888], [1.259, 1.78, -1.888], [0.0, 9.792, -1.888], [1.259, 5.341, -1.888], [0.0, 2.67, -1.888], [3.777, 8.902, -1.888], [2.518, 6.231, -1.888], [3.777, 1.78, -1.888], [2.518, 9.792, -1.888], [3.777, 5.341, -1.888], [2.518, 2.67, -1.888], [2.518, 0.0, -0.629], [1.259, 8.011, -0.629], [2.518, 3.561, -0.629], [1.259, 0.89, -0.629], [2.518, 7.121, -0.629], [1.259, 4.451, -0.629], [0.0, 0.0, -0.629], [3.777, 8.011, -0.629], [0.0, 3.561, -0.629], [3.777, 0.89, -0.629], [0.0, 7.121, -0.629], [3.777, 4.451, -0.629], [3.777, 1.78, 0.629], [2.518, 9.792, 0.629], [3.777, 5.341, 0.629], [2.518, 2.67, 0.629], [3.777, 8.902, 0.629], [2.518, 6.231, 0.629], [1.259, 1.78, 0.629], [0.0, 9.792, 0.629], [1.259, 5.341, 0.629], [0.0, 2.67, 0.629], [1.259, 8.902, 0.629], [0.0, 6.231, 0.629], [0.0, 3.561, 1.888], [3.777, 0.89, 1.888], [0.0, 7.121, 1.888], [3.777, 4.451, 1.888], [0.0, 0.0, 1.888], [3.777, 8.011, 1.888], [2.518, 3.561, 1.888], [1.259, 0.89, 1.888], [2.518, 7.121, 1.888], [1.259, 4.451, 1.888], [2.518, 0.0, 1.888], [1.259, 8.011, 1.888], [1.259, 5.341, 3.147], [0.0, 2.67, 3.147], [1.259, 8.902, 3.147], [0.0, 6.231, 3.147], [1.259, 1.78, 3.147], [0.0, 9.792, 3.147], [3.777, 5.341, 3.147], [2.518, 2.67, 3.147], [3.777, 8.902, 3.147], [2.518, 6.231, 3.147], [3.777, 1.78, 3.147], [2.518, 9.792, 3.147], [5.034, -0.001, 4.405], [1.253, 8.011, 4.403], [5.035, 3.56, 4.405], [3.778, 4.452, 4.405], [2.521, 3.56, 4.405], [3.773, 8.013, 4.407], [1.26, 4.449, 4.405], [2.519, 0.003, 4.406], [2.514, 7.124, 4.403], [1.258, 0.888, 4.405], [5.03, 7.122, 4.401], [3.778, 0.892, 4.408], [1.255, 8.899, 5.66], [5.034, 9.794, 5.661], [3.775, 5.339, 5.663], [5.036, 2.674, 5.665], [2.519, 2.673, 5.663], [3.775, 8.901, 5.665], [2.515, 9.79, 5.66], [2.516, 6.231, 5.658], [1.258, 5.343, 5.661], [5.033, 6.234, 5.656], [3.778, 1.78, 5.665], [1.259, 1.78, 5.663], [1.262, 8.01, 6.918], [3.776, 8.007, 6.92], [3.773, 4.445, 6.917], [5.034, 0.004, 6.918], [2.512, 3.566, 6.918], [1.254, 4.447, 6.917], [5.038, 7.128, 6.913], [5.033, 3.565, 6.923], [2.519, 7.125, 6.919], [2.516, 0.006, 6.923], [3.776, 0.885, 6.921], [1.258, 0.884, 6.922], [2.52, 9.755, 8.131], [1.258, 1.812, 8.133], [5.03, 6.217, 8.137], [2.522, 6.202, 8.142], [3.78, 8.921, 8.147], [5.034, 9.775, 8.148], [1.258, 8.922, 8.149], [1.252, 5.369, 8.139], [3.775, 1.801, 8.144], [3.783, 5.36, 8.139], [2.518, 2.652, 8.147], [5.032, 2.648, 8.149], [5.024, 6.812, 9.057], [2.55, 6.842, 9.065], [1.238, 4.744, 9.06], [5.029, 10.355, 9.077], [3.781, 8.34, 9.074], [3.789, 4.767, 9.061], [1.262, 8.338, 9.074], [3.783, 1.213, 9.072], [2.517, 3.238, 9.071], [5.034, 3.231, 9.075], [1.227, 1.215, 9.084], [2.545, 10.338, 9.09], [1.989, 0.514, 10.842], [1.986, 5.855, 10.845], [0.679, 9.842, 12.021], [3.308, 7.203, 12.025], [3.309, 9.847, 12.027], [3.298, 4.498, 12.028], [0.672, 7.205, 12.029], [0.667, 4.5, 12.029], [0.671, 1.862, 12.031], [3.303, 1.865, 12.036], [1.991, 8.522, 13.472], [1.99, 3.183, 13.479], [1.986, 5.85, 13.496], [1.989, 0.51, 13.499], [3.353, 9.86, 14.764], [3.352, 1.844, 14.766], [3.352, 4.52, 14.766], [3.352, 7.185, 14.763], [0.624, 9.86, 14.763], [0.624, 1.846, 14.767], [0.623, 4.521, 14.766], [0.624, 7.189, 14.765], [1.991, 0.509, 16.144], [1.991, 3.181, 16.131], [1.99, 5.852, 16.145], [1.991, 8.521, 16.129], [3.349, 9.856, 17.471], [3.348, 1.847, 17.471], [3.348, 4.516, 17.471], [3.348, 7.188, 17.471], [0.63, 9.858, 17.472], [0.63, 1.848, 17.472], [0.63, 4.518, 17.472], [0.63, 7.19, 17.472], [1.992, 0.509, 18.793], [1.991, 3.18, 18.807], [1.991, 5.851, 18.793], [1.992, 8.521, 18.808], [3.354, 9.859, 20.18], [3.354, 1.844, 20.176], [3.353, 4.519, 20.178], [3.353, 7.184, 20.179], [0.626, 9.859, 20.182], [0.625, 1.845, 20.178], [0.624, 4.52, 20.178], [0.626, 7.188, 20.18]]}, "structure_relaxed_in_r2scan": {"lattice_angstrom": [[5.035, 0.0, 0.0], [0.0, 10.682, 0.0], [2.523, 0.013, 33.767]], "species": ["Fe", "Fe", "Fe", "Fe", "Si", "Si", "Si", "Si", "Si", "Si", "Si", "Si", "Fe", "Fe", "H", "H", "H", "H", "H", "H", "H", "H", "H", "H", "H", "H", "C", "C", "C", "C", "C", "C", "C", "C", "C", "C", "C", "C", "C", "C", "C", "C", "C", "C", "C", "C", "C", "C", "C", "C", "C", "C", "C", "C", "C", "C", "C", "C", "C", "C", "C", "C", "C", "C", "C", "C", "C", "C", "C", "C", "C", "C", "C", "C", "C", "C", "C", "C", "C", "C", "C", "C", "C", "C", "C", "C", "C", "C", "C", "C", "C", "C", "C", "C", "C", "C", "C", "C", "C", "C", "C", "C", "C", "C", "C", "C", "C", "C", "C", "C", "C", "C", "C", "C", "C", "C", "C", "C", "C", "C", "C", "C", "C", "C", "C", "C", "C", "C", "C", "C", "C", "C", "C", "C", "C", "C", "C", "C", "C", "C", "C", "C", "C", "C", "C", "C", "C", "C", "C", "C", "C", "C", "C", "C", "C", "C", "C", "C", "C", "C", "C", "C", "C", "C", "C", "C", "C", "C", "C", "C", "C", "C", "C", "C", "C", "C", "C", "C", "C", "C", "C", "C", "H", "H", "H", "H", "H", "H", "H", "H", "H", "H", "H", "H", "Fe", "Fe", "Si", "Si", "Si", "Si", "Si", "Si", "Si", "Si", "Fe", "Fe", "Fe", "Fe", "Si", "Si", "Si", "Si", "Si", "Si", "Si", "Si", "Fe", "Fe", "Fe", "Fe", "Si", "Si", "Si", "Si", "Si", "Si", "Si", "Si", "Fe", "Fe", "Fe", "Fe", "Si", "Si", "Si", "Si", "Si", "Si", "Si", "Si"], "cartesian_positions_angstrom": [[4.496, 0.511, -12.236], [4.493, 5.851, -12.228], [4.502, 3.184, -12.29], [4.487, 8.519, -12.288], [0.746, 1.914, -10.713], [3.208, 1.888, -10.795], [3.206, 4.479, -10.797], [3.207, 7.26, -10.701], [0.742, 4.443, -10.694], [0.745, 9.816, -10.794], [0.747, 7.222, -10.798], [3.205, 9.791, -10.714], [4.492, 5.857, -9.596], [4.492, 0.509, -9.614], [0.009, 10.356, -7.839], [3.754, 1.217, -7.837], [5.037, 3.238, -7.819], [1.258, 1.211, -7.823], [1.256, 8.344, -7.816], [2.518, 3.237, -7.825], [2.524, 10.368, -7.821], [3.774, 8.336, -7.82], [2.503, 6.809, -7.813], [1.272, 4.75, -7.812], [0.024, 6.828, -7.828], [3.754, 4.741, -7.828], [5.037, 2.655, -6.894], [1.259, 1.798, -6.897], [1.264, 5.347, -6.897], [2.517, 2.654, -6.9], [1.258, 8.925, -6.891], [2.511, 6.216, -6.896], [2.517, 9.78, -6.898], [3.772, 8.92, -6.897], [0.003, 6.202, -6.903], [3.769, 5.355, -6.904], [3.777, 1.803, -6.889], [5.031, 9.771, -6.889], [5.034, 7.126, -5.671], [5.039, 0.007, -5.67], [3.775, 0.883, -5.669], [1.258, 8.006, -5.665], [2.518, 3.562, -5.665], [1.26, 0.892, -5.668], [1.26, 4.447, -5.661], [3.777, 4.442, -5.667], [2.516, 7.12, -5.664], [5.036, 3.564, -5.662], [2.514, 0.002, -5.668], [3.775, 8.005, -5.669], [2.518, 2.671, -4.404], [1.258, 8.899, -4.406], [5.034, 6.23, -4.409], [5.035, 9.792, -4.404], [5.033, 2.668, -4.405], [3.776, 5.34, -4.409], [1.259, 1.781, -4.404], [3.775, 1.779, -4.404], [2.518, 6.231, -4.401], [1.258, 5.341, -4.402], [2.517, 9.794, -4.404], [3.775, 8.899, -4.41], [0.0, 7.121, -3.147], [3.777, 4.451, -3.147], [0.0, 0.0, -3.147], [3.777, 8.011, -3.147], [0.0, 3.561, -3.147], [3.777, 0.89, -3.147], [2.518, 7.121, -3.147], [1.259, 4.451, -3.147], [2.518, 0.0, -3.147], [1.259, 8.011, -3.147], [2.518, 3.561, -3.147], [1.259, 0.89, -3.147], [1.259, 8.902, -1.888], [0.0, 6.231, -1.888], [1.259, 1.78, -1.888], [0.0, 9.792, -1.888], [1.259, 5.341, -1.888], [0.0, 2.67, -1.888], [3.777, 8.902, -1.888], [2.518, 6.231, -1.888], [3.777, 1.78, -1.888], [2.518, 9.792, -1.888], [3.777, 5.341, -1.888], [2.518, 2.67, -1.888], [2.518, 0.0, -0.629], [1.259, 8.011, -0.629], [2.518, 3.561, -0.629], [1.259, 0.89, -0.629], [2.518, 7.121, -0.629], [1.259, 4.451, -0.629], [0.0, 0.0, -0.629], [3.777, 8.011, -0.629], [0.0, 3.561, -0.629], [3.777, 0.89, -0.629], [0.0, 7.121, -0.629], [3.777, 4.451, -0.629], [3.777, 1.78, 0.629], [2.518, 9.792, 0.629], [3.777, 5.341, 0.629], [2.518, 2.67, 0.629], [3.777, 8.902, 0.629], [2.518, 6.231, 0.629], [1.259, 1.78, 0.629], [0.0, 9.792, 0.629], [1.259, 5.341, 0.629], [0.0, 2.67, 0.629], [1.259, 8.902, 0.629], [0.0, 6.231, 0.629], [0.0, 3.561, 1.888], [3.777, 0.89, 1.888], [0.0, 7.121, 1.888], [3.777, 4.451, 1.888], [0.0, 0.0, 1.888], [3.777, 8.011, 1.888], [2.518, 3.561, 1.888], [1.259, 0.89, 1.888], [2.518, 7.121, 1.888], [1.259, 4.451, 1.888], [2.518, 0.0, 1.888], [1.259, 8.011, 1.888], [1.259, 5.341, 3.147], [0.0, 2.67, 3.147], [1.259, 8.902, 3.147], [0.0, 6.231, 3.147], [1.259, 1.78, 3.147], [0.0, 9.792, 3.147], [3.777, 5.341, 3.147], [2.518, 2.67, 3.147], [3.777, 8.902, 3.147], [2.518, 6.231, 3.147], [3.777, 1.78, 3.147], [2.518, 9.792, 3.147], [5.038, -0.002, 4.408], [1.258, 8.008, 4.405], [5.037, 3.562, 4.404], [3.78, 4.453, 4.406], [2.521, 3.562, 4.406], [3.778, 8.011, 4.405], [1.261, 4.451, 4.406], [2.519, 0.0, 4.406], [2.519, 7.119, 4.41], [1.26, 0.891, 4.408], [5.034, 7.118, 4.407], [3.78, 0.889, 4.406], [1.263, 8.899, 5.662], [5.039, 9.79, 5.666], [3.781, 5.336, 5.666], [5.039, 2.671, 5.662], [2.522, 2.672, 5.664], [3.778, 8.901, 5.663], [2.519, 9.792, 5.664], [2.521, 6.228, 5.672], [1.26, 5.337, 5.67], [5.037, 6.232, 5.666], [3.779, 1.779, 5.666], [1.263, 1.78, 5.667], [1.26, 8.008, 6.924], [3.782, 8.01, 6.925], [3.779, 4.442, 6.924], [5.037, 0.001, 6.928], [2.519, 3.562, 6.927], [1.261, 4.442, 6.932], [5.038, 7.124, 6.926], [5.039, 3.56, 6.926], [2.521, 7.129, 6.934], [2.522, 0.002, 6.929], [3.78, 0.89, 6.932], [1.262, 0.887, 6.936], [2.519, 9.763, 8.146], [1.265, 1.813, 8.151], [5.034, 6.216, 8.156], [2.524, 6.204, 8.167], [3.783, 8.918, 8.16], [5.041, 9.773, 8.155], [1.26, 8.915, 8.158], [1.258, 5.358, 8.167], [3.78, 1.805, 8.157], [3.785, 5.348, 8.155], [2.524, 2.661, 8.164], [5.038, 2.656, 8.165], [5.03, 6.812, 9.072], [2.544, 6.822, 9.1], [1.24, 4.741, 9.089], [5.041, 10.357, 9.08], [3.786, 8.337, 9.086], [3.792, 4.75, 9.069], [1.262, 8.332, 9.082], [3.779, 1.222, 9.085], [2.519, 3.247, 9.086], [5.034, 3.24, 9.089], [1.241, 1.23, 9.103], [2.528, 10.336, 9.103], [1.977, 0.525, 10.865], [1.979, 5.872, 10.847], [0.69, 9.809, 11.97], [3.269, 7.236, 12.052], [3.267, 9.833, 12.048], [3.265, 4.459, 11.947], [0.693, 7.275, 11.952], [0.692, 4.495, 12.053], [0.694, 1.902, 12.049], [3.268, 1.927, 11.969], [1.972, 8.534, 13.539], [1.989, 3.198, 13.542], [1.98, 5.866, 13.48], [1.982, 0.525, 13.488], [3.34, 9.869, 14.786], [3.348, 1.859, 14.783], [3.347, 4.534, 14.78], [3.34, 7.202, 14.786], [0.615, 9.873, 14.782], [0.622, 1.863, 14.788], [0.622, 4.53, 14.788], [0.615, 7.198, 14.781], [1.982, 0.524, 16.168], [1.986, 3.196, 16.185], [1.982, 5.866, 16.167], [1.977, 8.536, 16.184], [3.341, 9.871, 17.51], [3.345, 1.858, 17.511], [3.345, 4.532, 17.51], [3.341, 7.201, 17.51], [0.618, 9.873, 17.511], [0.623, 1.86, 17.511], [0.623, 4.53, 17.511], [0.618, 7.199, 17.511], [1.982, 0.524, 18.852], [1.986, 3.196, 18.835], [1.982, 5.866, 18.854], [1.978, 8.535, 18.835], [3.341, 9.868, 20.234], [3.348, 1.858, 20.239], [3.348, 4.533, 20.24], [3.341, 7.201, 20.234], [0.616, 9.873, 20.24], [0.623, 1.861, 20.234], [0.622, 4.53, 20.234], [0.616, 7.197, 20.24]]}}, {"contact_face": "(100)", "contact_strains_percent": [3.0, -4.7], "area_angstrom2": 53.8, "formula": "C168H24Fe20Si40", "electron_barrier_eV": 4.89, "hole_barrier_eV": 0.41, "interface_energy_J_per_m2": 1.2, "rough_electron_barriers_at_the_semiconductors_upper_and_lower_faces_from_the_field_in_its_middle_eV": [4.78, 5.0], "k_mesh": [4, 4, 1], "largest_force_eV_per_angstrom": 0.175, "relaxation_settled": true, "thickest_mixed_layer_angstrom": 0.0, "contact_atoms": 60, "contact_atoms_over_3.6_angstrom_from_the_semiconductors": 60, "structure_from_the_learned_potential": {"lattice_angstrom": [[0.0, 7.121, 0.0], [-7.553, 0.0, 0.0], [-3.235, 0.014, 37.229]], "species": ["Si", "Si", "Si", "Si", "Si", "Si", "Si", "Si", "Fe", "Fe", "Fe", "Fe", "Si", "Si", "Si", "Si", "H", "H", "H", "H", "H", "H", "H", "H", "H", "H", "H", "H", "C", "C", "C", "C", "C", "C", "C", "C", "C", "C", "C", "C", "C", "C", "C", "C", "C", "C", "C", "C", "C", "C", "C", "C", "C", "C", "C", "C", "C", "C", "C", "C", "C", "C", "C", "C", "C", "C", "C", "C", "C", "C", "C", "C", "C", "C", "C", "C", "C", "C", "C", "C", "C", "C", "C", "C", "C", "C", "C", "C", "C", "C", "C", "C", "C", "C", "C", "C", "C", "C", "C", "C", "C", "C", "C", "C", "C", "C", "C", "C", "C", "C", "C", "C", "C", "C", "C", "C", "C", "C", "C", "C", "C", "C", "C", "C", "C", "C", "C", "C", "C", "C", "C", "C", "C", "C", "C", "C", "C", "C", "C", "C", "C", "C", "C", "C", "C", "C", "C", "C", "C", "C", "C", "C", "C", "C", "C", "C", "C", "C", "C", "C", "C", "C", "C", "C", "C", "C", "C", "C", "C", "C", "C", "C", "C", "C", "C", "C", "C", "C", "C", "C", "C", "C", "C", "C", "C", "C", "C", "C", "C", "C", "C", "C", "C", "C", "C", "C", "H", "H", "H", "H", "H", "H", "H", "H", "H", "H", "H", "H", "Si", "Si", "Si", "Si", "Fe", "Fe", "Fe", "Fe", "Si", "Si", "Si", "Si", "Si", "Si", "Si", "Si", "Fe", "Fe", "Fe", "Fe", "Si", "Si", "Si", "Si", "Si", "Si", "Si", "Si", "Fe", "Fe", "Fe", "Fe", "Si", "Si", "Si", "Si", "Si", "Si", "Si", "Si", "Fe", "Fe", "Fe", "Fe"], "cartesian_positions_angstrom": [[-2.344, 6.666, -13.373], [-2.526, 3.31, -13.373], [-4.296, 4.842, -13.354], [-0.574, 5.131, -13.351], [-0.474, 1.335, -13.176], [-4.393, 1.518, -13.178], [-6.193, 3.089, -13.157], [-6.229, 6.884, -13.162], [-4.185, 6.646, -12.074], [-0.688, 3.328, -12.07], [-2.434, 1.427, -12.046], [-6.215, 4.989, -11.97], [-2.359, 6.732, -10.767], [-2.515, 3.247, -10.766], [-4.307, 4.873, -10.738], [-0.568, 5.105, -10.738], [-5.031, 6.812, -7.814], [-3.766, 1.206, -7.817], [-0.01, 6.819, -7.807], [-1.275, 1.2, -7.813], [-6.29, 4.759, -7.811], [-5.032, 3.264, -7.804], [-7.566, 3.25, -7.816], [-6.295, 1.204, -7.816], [-2.511, 6.815, -7.803], [-2.517, 3.257, -7.803], [-1.264, 4.764, -7.807], [-3.774, 4.764, -7.81], [-5.035, 6.214, -6.899], [-3.777, 1.798, -6.898], [-7.556, 6.212, -6.898], [-1.266, 1.798, -6.898], [-6.294, 1.798, -6.9], [-6.294, 5.361, -6.9], [-5.035, 2.652, -6.898], [-7.558, 2.65, -6.901], [-2.517, 6.214, -6.888], [-2.521, 2.653, -6.89], [-3.775, 5.358, -6.892], [-1.262, 5.359, -6.889], [-5.032, 0.002, -5.664], [-3.776, 0.891, -5.664], [-6.292, 4.451, -5.668], [-0.002, 0.002, -5.664], [-6.294, 0.888, -5.668], [-5.034, 3.563, -5.666], [-7.553, 3.564, -5.667], [-1.26, 0.888, -5.665], [-3.778, 4.45, -5.661], [-2.521, 3.564, -5.659], [-2.519, 0.004, -5.659], [-1.262, 4.448, -5.66], [-0.001, 6.228, -4.403], [-3.774, 1.781, -4.403], [-6.289, 1.78, -4.404], [-5.034, 6.234, -4.4], [-5.031, 2.672, -4.406], [-6.291, 5.343, -4.403], [-1.257, 1.784, -4.404], [-7.549, 2.672, -4.405], [-2.517, 2.672, -4.4], [-3.778, 5.341, -4.401], [-1.26, 5.339, -4.399], [-2.518, 6.231, -4.399], [0.0, 0.0, -3.147], [-1.259, 4.451, -3.147], [0.0, 3.561, -3.147], [-1.259, 0.89, -3.147], [-5.036, 0.0, -3.147], [-6.294, 4.451, -3.147], [-5.036, 3.561, -3.147], [-6.294, 0.89, -3.147], [-2.518, 0.0, -3.147], [-3.777, 4.451, -3.147], [-2.518, 3.561, -3.147], [-3.777, 0.89, -3.147], [-6.294, 1.78, -1.888], [0.0, 6.231, -1.888], [-6.294, 5.341, -1.888], [0.0, 2.67, -1.888], [-3.777, 1.78, -1.888], [-5.036, 6.231, -1.888], [-3.777, 5.341, -1.888], [-5.036, 2.67, -1.888], [-1.259, 1.78, -1.888], [-2.518, 6.231, -1.888], [-1.259, 5.341, -1.888], [-2.518, 2.67, -1.888], [-5.036, 3.561, -0.629], [-6.294, 0.89, -0.629], [-5.036, 0.0, -0.629], [-6.294, 4.451, -0.629], [-2.518, 3.561, -0.629], [-3.777, 0.89, -0.629], [-2.518, 0.0, -0.629], [-3.777, 4.451, -0.629], [0.0, 3.561, -0.629], [-1.259, 0.89, -0.629], [0.0, 0.0, -0.629], [-1.259, 4.451, -0.629], [-3.777, 5.341, 0.629], [-5.036, 2.67, 0.629], [-3.777, 1.78, 0.629], [-5.036, 6.231, 0.629], [-1.259, 5.341, 0.629], [-2.518, 2.67, 0.629], [-1.259, 1.78, 0.629], [-2.518, 6.231, 0.629], [-6.294, 5.341, 0.629], [-7.553, 2.67, 0.629], [-6.294, 1.78, 0.629], [-7.553, 6.231, 0.629], [-2.518, 0.0, 1.888], [-3.777, 4.451, 1.888], [-2.518, 3.561, 1.888], [-3.777, 0.89, 1.888], [0.0, 0.0, 1.888], [-1.259, 4.451, 1.888], [0.0, 3.561, 1.888], [-1.259, 0.89, 1.888], [-5.036, 0.0, 1.888], [-6.294, 4.451, 1.888], [-5.036, 3.561, 1.888], [-6.294, 0.89, 1.888], [-1.259, 1.78, 3.147], [-2.518, 6.231, 3.147], [-1.259, 5.341, 3.147], [-2.518, 2.67, 3.147], [-6.294, 1.78, 3.147], [-7.553, 6.231, 3.147], [-6.294, 5.341, 3.147], [-7.553, 2.67, 3.147], [-3.777, 1.78, 3.147], [-5.036, 6.231, 3.147], [-3.777, 5.341, 3.147], [-5.036, 2.67, 3.147], [-2.517, 3.567, 4.404], [-7.552, 3.563, 4.406], [-7.554, 0.001, 4.406], [-2.518, 0.005, 4.406], [-5.037, 3.565, 4.403], [-5.04, 0.005, 4.405], [-6.299, 0.892, 4.405], [-6.296, 4.453, 4.405], [-3.777, 4.454, 4.406], [-1.256, 4.455, 4.41], [-1.257, 0.893, 4.407], [-3.78, 0.893, 4.408], [-2.52, 6.231, 5.665], [-5.038, 6.233, 5.661], [-2.52, 2.674, 5.667], [-3.781, 5.344, 5.663], [-5.037, 2.674, 5.665], [-0.0, 6.232, 5.664], [-1.258, 5.346, 5.668], [-7.554, 2.673, 5.665], [-1.259, 1.785, 5.664], [-6.295, 5.345, 5.661], [-6.296, 1.783, 5.663], [-3.779, 1.784, 5.664], [-3.78, 4.459, 6.923], [-2.517, 0.003, 6.924], [-3.776, 0.895, 6.92], [-1.261, 4.456, 6.925], [-1.259, 0.895, 6.923], [-5.036, 7.124, 6.918], [-6.296, 4.457, 6.923], [-7.555, 3.563, 6.927], [-5.037, 3.567, 6.924], [-7.553, 7.124, 6.923], [-2.522, 3.569, 6.926], [-6.294, 0.895, 6.925], [-3.777, 1.791, 8.179], [-2.518, 6.233, 8.182], [-3.774, 5.35, 8.179], [-2.516, 2.673, 8.181], [-1.26, 5.349, 8.184], [-5.039, 6.229, 8.18], [-5.039, 2.671, 8.182], [-1.26, 1.788, 8.183], [-7.553, 6.231, 8.182], [-6.295, 1.787, 8.183], [-7.552, 2.668, 8.185], [-6.3, 5.347, 8.182], [-3.776, 0.876, 9.401], [-2.517, 0.026, 9.404], [-5.038, 0.024, 9.405], [-3.775, 4.435, 9.4], [-1.258, 0.877, 9.411], [-7.554, 0.022, 9.411], [-2.52, 3.583, 9.412], [-1.26, 4.436, 9.414], [-5.034, 3.586, 9.41], [-6.3, 0.878, 9.411], [-7.552, 3.583, 9.414], [-6.294, 4.436, 9.411], [-3.774, 1.475, 10.316], [-5.037, 6.541, 10.317], [-3.773, 5.034, 10.315], [-1.26, 5.034, 10.329], [-2.519, 6.542, 10.315], [0.007, 2.986, 10.328], [-1.262, 1.471, 10.327], [-5.032, 2.984, 10.323], [-6.294, 5.03, 10.328], [-7.556, 6.546, 10.326], [-2.53, 2.989, 10.33], [-6.296, 1.469, 10.33], [-1.914, 6.9, 13.232], [-5.653, 6.667, 13.235], [-3.863, 5.041, 13.26], [-3.701, 1.407, 13.264], [-7.562, 6.786, 14.465], [-3.781, 3.225, 14.542], [-2.032, 5.124, 14.569], [-5.534, 1.324, 14.568], [-7.54, 4.887, 15.66], [-0.024, 1.56, 15.662], [-5.739, 3.318, 15.68], [-1.823, 3.132, 15.681], [-1.922, 6.928, 15.851], [-5.643, 6.639, 15.85], [-3.87, 5.108, 15.871], [-3.691, 1.341, 15.87], [-5.699, 1.464, 17.199], [-7.56, 6.783, 17.174], [-3.782, 3.223, 17.203], [-1.867, 4.98, 17.204], [-7.504, 4.89, 18.492], [-1.84, 3.105, 18.502], [-5.623, 6.676, 18.512], [-3.736, 1.33, 18.524], [-5.72, 3.34, 18.494], [-0.058, 1.555, 18.495], [-3.823, 5.116, 18.523], [-1.939, 6.89, 18.521], [-5.671, 1.439, 19.862], [-7.56, 6.78, 19.852], [-3.782, 3.222, 19.863], [-1.895, 5.003, 19.874], [-7.51, 4.894, 21.207], [-1.839, 3.109, 21.234], [-5.626, 6.67, 21.206], [-3.73, 1.324, 21.234], [-5.713, 3.334, 21.202], [-0.056, 1.558, 21.228], [-3.827, 5.109, 21.215], [-1.946, 6.894, 21.238], [-5.674, 1.442, 22.522], [-7.585, 6.802, 22.52], [-3.756, 3.198, 22.525], [-1.893, 4.999, 22.551]]}, "structure_relaxed_in_r2scan": {"lattice_angstrom": [[0.0, 7.121, 0.0], [-7.553, 0.0, 0.0], [-3.233, 0.016, 37.121]], "species": ["Si", "Si", "Si", "Si", "Si", "Si", "Si", "Si", "Fe", "Fe", "Fe", "Fe", "Si", "Si", "Si", "Si", "H", "H", "H", "H", "H", "H", "H", "H", "H", "H", "H", "H", "C", "C", "C", "C", "C", "C", "C", "C", "C", "C", "C", "C", "C", "C", "C", "C", "C", "C", "C", "C", "C", "C", "C", "C", "C", "C", "C", "C", "C", "C", "C", "C", "C", "C", "C", "C", "C", "C", "C", "C", "C", "C", "C", "C", "C", "C", "C", "C", "C", "C", "C", "C", "C", "C", "C", "C", "C", "C", "C", "C", "C", "C", "C", "C", "C", "C", "C", "C", "C", "C", "C", "C", "C", "C", "C", "C", "C", "C", "C", "C", "C", "C", "C", "C", "C", "C", "C", "C", "C", "C", "C", "C", "C", "C", "C", "C", "C", "C", "C", "C", "C", "C", "C", "C", "C", "C", "C", "C", "C", "C", "C", "C", "C", "C", "C", "C", "C", "C", "C", "C", "C", "C", "C", "C", "C", "C", "C", "C", "C", "C", "C", "C", "C", "C", "C", "C", "C", "C", "C", "C", "C", "C", "C", "C", "C", "C", "C", "C", "C", "C", "C", "C", "C", "C", "C", "C", "C", "C", "C", "C", "C", "C", "C", "C", "C", "C", "C", "C", "H", "H", "H", "H", "H", "H", "H", "H", "H", "H", "H", "H", "Si", "Si", "Si", "Si", "Fe", "Fe", "Fe", "Fe", "Si", "Si", "Si", "Si", "Si", "Si", "Si", "Si", "Fe", "Fe", "Fe", "Fe", "Si", "Si", "Si", "Si", "Si", "Si", "Si", "Si", "Fe", "Fe", "Fe", "Fe", "Si", "Si", "Si", "Si", "Si", "Si", "Si", "Si", "Fe", "Fe", "Fe", "Fe"], "cartesian_positions_angstrom": [[-2.365, 6.661, -13.31], [-2.505, 3.31, -13.31], [-4.288, 4.855, -13.297], [-0.581, 5.114, -13.292], [-0.504, 1.331, -13.114], [-4.368, 1.517, -13.117], [-6.186, 3.102, -13.09], [-6.238, 6.867, -13.092], [-4.188, 6.64, -11.984], [-0.683, 3.328, -11.98], [-2.436, 1.424, -11.936], [-6.211, 4.986, -11.869], [-2.375, 6.737, -10.691], [-2.498, 3.232, -10.691], [-4.332, 4.846, -10.683], [-0.538, 5.124, -10.682], [-5.031, 6.812, -7.82], [-3.777, 1.202, -7.821], [0.004, 6.803, -7.817], [-1.26, 1.211, -7.82], [-6.292, 4.766, -7.819], [-5.033, 3.246, -7.822], [-7.551, 3.242, -7.817], [-6.29, 1.202, -7.818], [-2.521, 6.803, -7.818], [-2.52, 3.246, -7.815], [-1.259, 4.766, -7.812], [-3.775, 4.763, -7.816], [-5.033, 6.218, -6.904], [-3.778, 1.795, -6.904], [-7.549, 6.212, -6.899], [-1.259, 1.8, -6.901], [-6.29, 1.797, -6.903], [-6.289, 5.358, -6.902], [-5.033, 2.655, -6.903], [-7.55, 2.65, -6.899], [-2.519, 6.211, -6.897], [-2.52, 2.65, -6.897], [-3.777, 5.358, -6.898], [-1.258, 5.362, -6.894], [-5.034, 0.005, -5.672], [-3.775, 0.888, -5.669], [-6.294, 4.447, -5.67], [-0.0, 0.003, -5.669], [-6.294, 0.887, -5.67], [-5.035, 3.564, -5.669], [-7.553, 3.562, -5.668], [-1.258, 0.889, -5.668], [-3.775, 4.446, -5.668], [-2.516, 3.563, -5.668], [-2.516, 0.004, -5.668], [-1.258, 4.448, -5.666], [0.001, 6.232, -4.406], [-3.776, 1.779, -4.407], [-6.292, 1.779, -4.407], [-5.035, 6.233, -4.409], [-5.034, 2.672, -4.407], [-6.294, 5.34, -4.407], [-1.258, 1.781, -4.406], [-7.551, 2.67, -4.405], [-2.518, 2.67, -4.406], [-3.776, 5.34, -4.407], [-1.259, 5.342, -4.405], [-2.519, 6.232, -4.406], [0.0, 0.0, -3.147], [-1.259, 4.451, -3.147], [0.0, 3.561, -3.147], [-1.259, 0.89, -3.147], [-5.036, 0.0, -3.147], [-6.294, 4.451, -3.147], [-5.036, 3.561, -3.147], [-6.294, 0.89, -3.147], [-2.518, 0.0, -3.147], [-3.777, 4.451, -3.147], [-2.518, 3.561, -3.147], [-3.777, 0.89, -3.147], [-6.294, 1.78, -1.888], [0.0, 6.231, -1.888], [-6.294, 5.341, -1.888], [0.0, 2.67, -1.888], [-3.777, 1.78, -1.888], [-5.036, 6.231, -1.888], [-3.777, 5.341, -1.888], [-5.036, 2.67, -1.888], [-1.259, 1.78, -1.888], [-2.518, 6.231, -1.888], [-1.259, 5.341, -1.888], [-2.518, 2.67, -1.888], [-5.036, 3.561, -0.629], [-6.294, 0.89, -0.629], [-5.036, 0.0, -0.629], [-6.294, 4.451, -0.629], [-2.518, 3.561, -0.629], [-3.777, 0.89, -0.629], [-2.518, 0.0, -0.629], [-3.777, 4.451, -0.629], [0.0, 3.561, -0.629], [-1.259, 0.89, -0.629], [0.0, 0.0, -0.629], [-1.259, 4.451, -0.629], [-3.777, 5.341, 0.629], [-5.036, 2.67, 0.629], [-3.777, 1.78, 0.629], [-5.036, 6.231, 0.629], [-1.259, 5.341, 0.629], [-2.518, 2.67, 0.629], [-1.259, 1.78, 0.629], [-2.518, 6.231, 0.629], [-6.294, 5.341, 0.629], [-7.553, 2.67, 0.629], [-6.294, 1.78, 0.629], [-7.553, 6.231, 0.629], [-2.518, 0.0, 1.888], [-3.777, 4.451, 1.888], [-2.518, 3.561, 1.888], [-3.777, 0.89, 1.888], [0.0, 0.0, 1.888], [-1.259, 4.451, 1.888], [0.0, 3.561, 1.888], [-1.259, 0.89, 1.888], [-5.036, 0.0, 1.888], [-6.294, 4.451, 1.888], [-5.036, 3.561, 1.888], [-6.294, 0.89, 1.888], [-1.259, 1.78, 3.147], [-2.518, 6.231, 3.147], [-1.259, 5.341, 3.147], [-2.518, 2.67, 3.147], [-6.294, 1.78, 3.147], [-7.553, 6.231, 3.147], [-6.294, 5.341, 3.147], [-7.553, 2.67, 3.147], [-3.777, 1.78, 3.147], [-5.036, 6.231, 3.147], [-3.777, 5.341, 3.147], [-5.036, 2.67, 3.147], [-2.518, 3.56, 4.407], [-7.554, 3.56, 4.407], [-7.553, -0.002, 4.407], [-2.517, -0.001, 4.407], [-5.035, 3.561, 4.406], [-5.035, -0.0, 4.406], [-6.295, 0.889, 4.405], [-6.295, 4.45, 4.406], [-3.777, 4.451, 4.406], [-1.26, 4.451, 4.407], [-1.258, 0.89, 4.406], [-3.776, 0.89, 4.406], [-2.518, 6.231, 5.666], [-5.035, 6.23, 5.665], [-2.518, 2.67, 5.666], [-3.776, 5.34, 5.665], [-5.036, 2.671, 5.665], [-0.0, 6.23, 5.666], [-1.259, 5.34, 5.666], [-7.553, 2.67, 5.666], [-1.259, 1.78, 5.666], [-6.294, 5.34, 5.665], [-6.295, 1.779, 5.664], [-3.777, 1.78, 5.666], [-3.775, 4.451, 6.924], [-2.518, -0.002, 6.925], [-3.776, 0.89, 6.924], [-1.259, 4.452, 6.926], [-1.26, 0.891, 6.925], [-5.035, 7.12, 6.923], [-6.295, 4.45, 6.924], [-7.554, 3.559, 6.925], [-5.035, 3.56, 6.924], [-7.555, 7.119, 6.925], [-2.516, 3.559, 6.925], [-6.295, 0.889, 6.923], [-3.777, 1.785, 8.185], [-2.518, 6.227, 8.186], [-3.777, 5.345, 8.185], [-2.518, 2.667, 8.187], [-1.258, 5.345, 8.187], [-5.036, 6.227, 8.184], [-5.036, 2.667, 8.185], [-1.259, 1.784, 8.188], [-7.552, 6.227, 8.187], [-6.294, 1.783, 8.185], [-7.553, 2.667, 8.187], [-6.294, 5.343, 8.186], [-3.774, 0.87, 9.414], [-2.516, 0.017, 9.415], [-5.034, 0.02, 9.412], [-3.775, 4.43, 9.413], [-1.259, 0.872, 9.419], [-7.555, 0.017, 9.417], [-2.517, 3.576, 9.42], [-1.26, 4.433, 9.419], [-5.034, 3.579, 9.416], [-6.296, 0.87, 9.415], [-7.555, 3.577, 9.419], [-6.295, 4.43, 9.416], [-3.776, 1.465, 10.332], [-5.032, 6.546, 10.33], [-3.775, 5.026, 10.331], [-1.26, 5.028, 10.334], [-2.517, 6.543, 10.333], [-0.002, 2.983, 10.334], [-1.26, 1.468, 10.334], [-5.033, 2.986, 10.333], [-6.296, 5.024, 10.333], [-7.556, 6.546, 10.334], [-2.519, 2.984, 10.338], [-6.294, 1.463, 10.332], [-1.887, 6.918, 13.226], [-5.68, 6.64, 13.224], [-3.842, 5.026, 13.234], [-3.719, 1.411, 13.234], [-7.56, 6.78, 14.412], [-3.781, 3.219, 14.479], [-2.03, 5.124, 14.529], [-5.535, 1.314, 14.523], [-7.533, 4.898, 15.635], [-0.032, 1.542, 15.634], [-5.714, 3.312, 15.657], [-1.85, 3.126, 15.661], [-1.93, 6.91, 15.841], [-5.637, 6.65, 15.837], [-3.853, 5.103, 15.854], [-3.713, 1.334, 15.855], [-5.698, 1.463, 17.159], [-7.562, 6.783, 17.142], [-3.778, 3.216, 17.173], [-1.868, 4.978, 17.167], [-7.504, 4.887, 18.451], [-1.845, 3.098, 18.472], [-5.624, 6.674, 18.488], [-3.741, 1.323, 18.502], [-5.715, 3.342, 18.459], [-0.059, 1.556, 18.458], [-3.822, 5.113, 18.494], [-1.943, 6.887, 18.501], [-5.673, 1.442, 19.83], [-7.56, 6.783, 19.822], [-3.779, 3.217, 19.836], [-1.892, 4.998, 19.845], [-7.509, 4.893, 21.165], [-1.839, 3.103, 21.208], [-5.63, 6.668, 21.172], [-3.737, 1.317, 21.208], [-5.711, 3.337, 21.164], [-0.053, 1.562, 21.195], [-3.828, 5.107, 21.178], [-1.948, 6.893, 21.216], [-5.675, 1.444, 22.493], [-7.584, 6.803, 22.5], [-3.755, 3.197, 22.507], [-1.89, 4.997, 22.523]]}}, {"contact_face": "(001)", "contact_strains_percent": [-0.5, -6.2], "area_angstrom2": 53.8, "formula": "C192H24Fe24Si48", "electron_barrier_eV": 4.81, "hole_barrier_eV": 0.49, "interface_energy_J_per_m2": 1.26, "k_mesh": [4, 4, 1], "largest_force_eV_per_angstrom": 0.223, "relaxation_settled": true, "thickest_mixed_layer_angstrom": 0.0, "contact_atoms": 72, "contact_atoms_over_3.6_angstrom_from_the_semiconductors": 72, "structure_from_the_learned_potential": {"lattice_angstrom": [[0.0, 7.121, 0.0], [-7.553, 0.0, 0.0], [1.108, -1.079, 40.244]], "species": ["Si", "Si", "Si", "Si", "Si", "Si", "Si", "Si", "Fe", "Fe", "Fe", "Fe", "Fe", "Fe", "Fe", "Fe", "Si", "Si", "Si", "Si", "Si", "Si", "Si", "Si", "H", "H", "H", "H", "H", "H", "H", "H", "H", "H", "H", "H", "C", "C", "C", "C", "C", "C", "C", "C", "C", "C", "C", "C", "C", "C", "C", "C", "C", "C", "C", "C", "C", "C", "C", "C", "C", "C", "C", "C", "C", "C", "C", "C", "C", "C", "C", "C", "C", "C", "C", "C", "C", "C", "C", "C", "C", "C", "C", "C", "C", "C", "C", "C", "C", "C", "C", "C", "C", "C", "C", "C", "C", "C", "C", "C", "C", "C", "C", "C", "C", "C", "C", "C", "C", "C", "C", "C", "C", "C", "C", "C", "C", "C", "C", "C", "C", "C", "C", "C", "C", "C", "C", "C", "C", "C", "C", "C", "C", "C", "C", "C", "C", "C", "C", "C", "C", "C", "C", "C", "C", "C", "C", "C", "C", "C", "C", "C", "C", "C", "C", "C", "C", "C", "C", "C", "C", "C", "C", "C", "C", "C", "C", "C", "C", "C", "C", "C", "C", "C", "C", "C", "C", "C", "C", "C", "C", "C", "C", "C", "C", "C", "C", "C", "C", "C", "C", "C", "C", "C", "C", "C", "C", "C", "C", "C", "C", "C", "C", "C", "C", "C", "C", "C", "C", "C", "C", "C", "C", "C", "C", "C", "C", "C", "C", "C", "C", "C", "C", "C", "C", "C", "C", "C", "H", "H", "H", "H", "H", "H", "H", "H", "H", "H", "H", "H", "Si", "Si", "Si", "Si", "Si", "Si", "Si", "Si", "Fe", "Fe", "Fe", "Fe", "Fe", "Fe", "Fe", "Fe", "Si", "Si", "Si", "Si", "Si", "Si", "Si", "Si", "Si", "Si", "Si", "Si", "Si", "Si", "Si", "Si", "Fe", "Fe", "Fe", "Fe", "Fe", "Fe", "Fe", "Fe", "Si", "Si", "Si", "Si", "Si", "Si", "Si", "Si"], "cartesian_positions_angstrom": [[-2.279, 5.516, -16.367], [-2.279, 1.955, -16.367], [-6.056, 1.956, -16.366], [-6.056, 5.517, -16.366], [-4.168, 0.175, -16.366], [-4.168, 3.736, -16.366], [-0.391, 0.176, -16.366], [-0.391, 3.737, -16.366], [-2.28, 0.176, -14.993], [-2.28, 3.736, -14.993], [-4.168, 5.517, -14.994], [-4.168, 1.956, -14.994], [-0.392, 1.958, -14.992], [-0.392, 5.518, -14.992], [-6.057, 0.177, -14.993], [-6.057, 3.738, -14.993], [-2.279, 5.519, -13.43], [-2.279, 1.959, -13.43], [-6.05, 1.963, -13.433], [-6.05, 5.524, -13.433], [-0.391, 0.184, -13.427], [-0.391, 3.745, -13.427], [-4.164, 0.18, -13.426], [-4.164, 3.741, -13.426], [-3.776, 4.765, -10.329], [-3.785, 1.205, -10.327], [-5.04, 3.251, -10.33], [-2.516, 3.248, -10.331], [-6.288, 1.197, -10.324], [-1.251, 4.766, -10.317], [-7.545, 6.809, -10.322], [-7.542, 3.244, -10.322], [-5.033, 6.813, -10.328], [-2.521, 6.808, -10.327], [-1.256, 1.203, -10.318], [-6.294, 4.761, -10.319], [-3.778, 5.362, -9.413], [-2.518, 2.654, -9.411], [-5.036, 2.656, -9.414], [-6.29, 1.796, -9.41], [-3.779, 1.797, -9.408], [-7.548, 6.212, -9.407], [-7.548, 2.651, -9.405], [-1.257, 1.801, -9.404], [-1.258, 5.363, -9.402], [-5.036, 6.22, -9.41], [-2.519, 6.217, -9.406], [-6.29, 5.359, -9.404], [-7.553, 0.004, -8.178], [-3.773, 4.449, -8.182], [-3.774, 0.882, -8.18], [-2.516, 3.563, -8.181], [-5.031, 3.563, -8.182], [-2.515, 0.004, -8.176], [-5.035, 0.005, -8.18], [-6.294, 4.444, -8.179], [-1.258, 4.447, -8.177], [-1.258, 0.887, -8.177], [-6.294, 0.885, -8.181], [-7.552, 3.561, -8.176], [-3.774, 1.776, -6.922], [-5.032, 2.671, -6.92], [-2.518, 6.232, -6.918], [-1.26, 1.781, -6.919], [-6.29, 5.34, -6.922], [0.005, 6.233, -6.919], [-1.256, 5.342, -6.919], [-3.778, 5.342, -6.922], [-2.519, 2.673, -6.92], [-6.294, 1.78, -6.922], [-5.035, 6.236, -6.921], [-7.554, 2.672, -6.916], [-3.776, 0.891, -5.66], [-1.259, 0.892, -5.66], [-6.292, 0.891, -5.662], [-5.035, 3.563, -5.662], [0.0, 0.004, -5.659], [-2.518, 7.124, -5.66], [-7.551, 3.565, -5.66], [-1.258, 4.452, -5.661], [-5.033, 0.003, -5.662], [-2.515, 3.562, -5.66], [-3.774, 4.451, -5.662], [-6.293, 4.453, -5.662], [-5.035, 2.674, -4.403], [0.002, 2.676, -4.404], [-2.519, 2.671, -4.402], [-5.034, 6.234, -4.404], [-7.553, 6.232, -4.404], [-6.294, 1.782, -4.402], [-1.256, 1.783, -4.401], [-1.259, 5.34, -4.4], [-3.778, 1.78, -4.402], [-2.517, 6.234, -4.403], [-6.293, 5.34, -4.402], [-3.775, 5.34, -4.402], [0.0, 0.0, -3.147], [-1.259, 4.451, -3.147], [0.0, 3.561, -3.147], [-1.259, 0.89, -3.147], [-5.036, 0.0, -3.147], [-6.294, 4.451, -3.147], [-5.036, 3.561, -3.147], [-6.294, 0.89, -3.147], [-2.518, 0.0, -3.147], [-3.777, 4.451, -3.147], [-2.518, 3.561, -3.147], [-3.777, 0.89, -3.147], [-6.294, 1.78, -1.888], [0.0, 6.231, -1.888], [-6.294, 5.341, -1.888], [0.0, 2.67, -1.888], [-3.777, 1.78, -1.888], [-5.036, 6.231, -1.888], [-3.777, 5.341, -1.888], [-5.036, 2.67, -1.888], [-1.259, 1.78, -1.888], [-2.518, 6.231, -1.888], [-1.259, 5.341, -1.888], [-2.518, 2.67, -1.888], [-5.036, 3.561, -0.629], [-6.294, 0.89, -0.629], [-5.036, 0.0, -0.629], [-6.294, 4.451, -0.629], [-2.518, 3.561, -0.629], [-3.777, 0.89, -0.629], [-2.518, 0.0, -0.629], [-3.777, 4.451, -0.629], [0.0, 3.561, -0.629], [-1.259, 0.89, -0.629], [0.0, 0.0, -0.629], [-1.259, 4.451, -0.629], [-3.777, 5.341, 0.629], [-5.036, 2.67, 0.629], [-3.777, 1.78, 0.629], [-5.036, 6.231, 0.629], [-1.259, 5.341, 0.629], [-2.518, 2.67, 0.629], [-1.259, 1.78, 0.629], [-2.518, 6.231, 0.629], [-6.294, 5.341, 0.629], [-7.553, 2.67, 0.629], [-6.294, 1.78, 0.629], [-7.553, 6.231, 0.629], [-2.518, 0.0, 1.888], [-3.777, 4.451, 1.888], [-2.518, 3.561, 1.888], [-3.777, 0.89, 1.888], [0.0, 0.0, 1.888], [-1.259, 4.451, 1.888], [0.0, 3.561, 1.888], [-1.259, 0.89, 1.888], [-5.036, 0.0, 1.888], [-6.294, 4.451, 1.888], [-5.036, 3.561, 1.888], [-6.294, 0.89, 1.888], [-1.259, 1.78, 3.147], [-2.518, 6.231, 3.147], [-1.259, 5.341, 3.147], [-2.518, 2.67, 3.147], [-6.294, 1.78, 3.147], [-7.553, 6.231, 3.147], [-6.294, 5.341, 3.147], [-7.553, 2.67, 3.147], [-3.777, 1.78, 3.147], [-5.036, 6.231, 3.147], [-3.777, 5.341, 3.147], [-5.036, 2.67, 3.147], [-2.518, -0.001, 4.405], [-5.034, 3.56, 4.404], [-7.553, -0.001, 4.404], [-3.777, 0.892, 4.402], [-5.035, -0.001, 4.403], [0.002, 3.56, 4.403], [-2.516, 3.56, 4.403], [-1.259, 0.892, 4.403], [-6.292, 4.452, 4.405], [-6.294, 0.89, 4.401], [-1.257, 4.452, 4.4], [-3.776, 4.452, 4.402], [-2.517, 6.229, 5.662], [-5.036, 6.229, 5.661], [-5.034, 2.669, 5.664], [-7.553, 6.228, 5.66], [-7.553, 2.671, 5.662], [-2.517, 2.669, 5.661], [-1.257, 1.78, 5.662], [-3.775, 1.778, 5.662], [-1.259, 5.342, 5.659], [-6.295, 1.781, 5.659], [-3.777, 5.343, 5.66], [-6.293, 5.342, 5.662], [-1.259, 0.892, 6.92], [-1.261, 4.454, 6.918], [-3.774, 4.458, 6.921], [-2.517, 7.119, 6.92], [-2.519, 3.56, 6.92], [-7.553, 3.564, 6.918], [-3.775, 0.892, 6.923], [-6.29, 0.891, 6.918], [-6.293, 4.454, 6.922], [-5.032, 3.563, 6.922], [-7.552, 7.122, 6.917], [-5.032, 7.119, 6.919], [-1.256, 1.785, 8.179], [-3.773, 5.347, 8.182], [-1.255, 5.346, 8.177], [-2.513, 6.228, 8.18], [-2.514, 2.666, 8.178], [-6.292, 5.347, 8.182], [-3.775, 1.786, 8.182], [-7.551, 2.669, 8.175], [-7.55, 6.23, 8.176], [-5.036, 2.665, 8.18], [-6.294, 1.783, 8.179], [-5.033, 6.229, 8.181], [-1.26, 0.872, 9.404], [-2.517, 0.015, 9.411], [-2.518, 3.578, 9.406], [-7.552, 0.019, 9.405], [-3.773, 0.874, 9.41], [-3.774, 4.437, 9.412], [-7.553, 3.58, 9.404], [-1.26, 4.433, 9.401], [-5.03, 3.575, 9.411], [-6.29, 4.431, 9.407], [-6.289, 0.87, 9.407], [-5.029, 0.014, 9.414], [-1.259, 1.471, 10.318], [-2.51, 6.536, 10.324], [-2.513, 2.977, 10.319], [-3.77, 1.47, 10.327], [-7.556, 6.543, 10.32], [-1.258, 5.03, 10.316], [-3.77, 5.033, 10.329], [-7.557, 2.981, 10.318], [-6.289, 5.024, 10.326], [-5.031, 2.978, 10.328], [-6.29, 1.462, 10.327], [-5.029, 6.538, 10.331], [-6.836, 2.664, 13.389], [-6.836, 6.225, 13.389], [-3.066, 2.663, 13.39], [-3.066, 6.224, 13.39], [-1.172, 4.444, 13.399], [-1.172, 0.884, 13.399], [-4.952, 0.886, 13.401], [-4.952, 4.446, 13.401], [-3.065, 0.882, 14.961], [-1.177, 2.662, 14.961], [-1.177, 6.223, 14.961], [-3.065, 4.442, 14.961], [-6.842, 4.443, 14.962], [-6.842, 0.882, 14.963], [-4.954, 6.224, 14.965], [-4.954, 2.663, 14.965], [-3.063, 2.663, 16.334], [-3.063, 6.224, 16.334], [-6.84, 2.664, 16.335], [-1.175, 0.883, 16.335], [-1.175, 4.444, 16.335], [-6.84, 6.224, 16.335], [-4.951, 0.884, 16.336], [-4.951, 4.444, 16.336], [-1.172, 0.876, 18.688], [-6.837, 6.217, 18.688], [-4.949, 0.876, 18.688], [-3.06, 6.217, 18.688], [-1.172, 4.437, 18.688], [-6.837, 2.656, 18.688], [-4.949, 4.437, 18.688], [-3.06, 2.656, 18.688], [-1.172, 6.218, 20.107], [-6.837, 4.438, 20.107], [-4.949, 6.218, 20.107], [-3.061, 4.438, 20.107], [-1.172, 2.658, 20.107], [-6.837, 0.877, 20.107], [-4.949, 2.658, 20.107], [-3.061, 0.877, 20.107], [-1.172, 0.879, 21.524], [-6.837, 6.22, 21.525], [-4.949, 0.879, 21.524], [-3.06, 6.22, 21.524], [-1.172, 4.44, 21.524], [-6.837, 2.659, 21.525], [-4.949, 4.44, 21.524], [-3.06, 2.659, 21.524]]}, "structure_relaxed_in_r2scan": {"lattice_angstrom": [[0.0, 7.121, 0.0], [-7.553, 0.0, 0.0], [1.104, -1.072, 40.351]], "species": ["Si", "Si", "Si", "Si", "Si", "Si", "Si", "Si", "Fe", "Fe", "Fe", "Fe", "Fe", "Fe", "Fe", "Fe", "Si", "Si", "Si", "Si", "Si", "Si", "Si", "Si", "H", "H", "H", "H", "H", "H", "H", "H", "H", "H", "H", "H", "C", "C", "C", "C", "C", "C", "C", "C", "C", "C", "C", "C", "C", "C", "C", "C", "C", "C", "C", "C", "C", "C", "C", "C", "C", "C", "C", "C", "C", "C", "C", "C", "C", "C", "C", "C", "C", "C", "C", "C", "C", "C", "C", "C", "C", "C", "C", "C", "C", "C", "C", "C", "C", "C", "C", "C", "C", "C", "C", "C", "C", "C", "C", "C", "C", "C", "C", "C", "C", "C", "C", "C", "C", "C", "C", "C", "C", "C", "C", "C", "C", "C", "C", "C", "C", "C", "C", "C", "C", "C", "C", "C", "C", "C", "C", "C", "C", "C", "C", "C", "C", "C", "C", "C", "C", "C", "C", "C", "C", "C", "C", "C", "C", "C", "C", "C", "C", "C", "C", "C", "C", "C", "C", "C", "C", "C", "C", "C", "C", "C", "C", "C", "C", "C", "C", "C", "C", "C", "C", "C", "C", "C", "C", "C", "C", "C", "C", "C", "C", "C", "C", "C", "C", "C", "C", "C", "C", "C", "C", "C", "C", "C", "C", "C", "C", "C", "C", "C", "C", "C", "C", "C", "C", "C", "C", "C", "C", "C", "C", "C", "C", "C", "C", "C", "C", "C", "C", "C", "C", "C", "C", "C", "H", "H", "H", "H", "H", "H", "H", "H", "H", "H", "H", "H", "Si", "Si", "Si", "Si", "Si", "Si", "Si", "Si", "Fe", "Fe", "Fe", "Fe", "Fe", "Fe", "Fe", "Fe", "Si", "Si", "Si", "Si", "Si", "Si", "Si", "Si", "Si", "Si", "Si", "Si", "Si", "Si", "Si", "Si", "Fe", "Fe", "Fe", "Fe", "Fe", "Fe", "Fe", "Fe", "Si", "Si", "Si", "Si", "Si", "Si", "Si", "Si"], "cartesian_positions_angstrom": [[-2.277, 5.513, -16.43], [-2.277, 1.952, -16.43], [-6.054, 1.952, -16.429], [-6.054, 5.513, -16.429], [-4.166, 0.172, -16.429], [-4.166, 3.732, -16.429], [-0.389, 0.172, -16.428], [-0.389, 3.732, -16.428], [-2.277, 0.172, -15.07], [-2.277, 3.732, -15.07], [-4.165, 5.513, -15.069], [-4.165, 1.952, -15.068], [-0.389, 1.952, -15.068], [-0.389, 5.513, -15.067], [-6.054, 0.172, -15.069], [-6.054, 3.732, -15.069], [-2.277, 5.512, -13.464], [-2.276, 1.952, -13.464], [-6.052, 1.951, -13.464], [-6.052, 5.511, -13.464], [-0.388, 0.17, -13.455], [-0.388, 3.731, -13.455], [-4.164, 0.171, -13.456], [-4.164, 3.732, -13.456], [-3.781, 4.769, -10.336], [-3.778, 1.208, -10.334], [-5.035, 3.245, -10.334], [-2.52, 3.244, -10.334], [-6.294, 1.207, -10.334], [-1.258, 4.772, -10.33], [-7.551, 6.805, -10.333], [-7.554, 3.242, -10.333], [-5.037, 6.806, -10.335], [-2.521, 6.802, -10.331], [-1.26, 1.21, -10.336], [-6.293, 4.765, -10.336], [-3.781, 5.359, -9.418], [-2.52, 2.652, -9.418], [-5.035, 2.653, -9.418], [-6.294, 1.798, -9.417], [-3.778, 1.799, -9.416], [-7.55, 6.213, -9.416], [-7.553, 2.651, -9.415], [-1.26, 1.8, -9.418], [-1.258, 5.363, -9.412], [-5.038, 6.214, -9.418], [-2.52, 6.211, -9.414], [-6.294, 5.357, -9.419], [-7.555, 0.003, -8.185], [-3.776, 4.449, -8.186], [-3.776, 0.887, -8.187], [-2.519, 3.563, -8.186], [-5.034, 3.564, -8.186], [-2.516, 0.004, -8.185], [-5.036, 0.004, -8.187], [-6.294, 4.446, -8.187], [-1.261, 4.448, -8.184], [-1.259, 0.89, -8.186], [-6.296, 0.887, -8.186], [-7.554, 3.564, -8.186], [-3.776, 1.78, -6.926], [-5.036, 2.671, -6.925], [-2.52, 6.231, -6.924], [-1.259, 1.779, -6.922], [-6.293, 5.338, -6.925], [0.002, 6.232, -6.924], [-1.258, 5.342, -6.925], [-3.779, 5.34, -6.923], [-2.517, 2.672, -6.924], [-6.295, 1.779, -6.924], [-5.036, 6.234, -6.926], [-7.553, 2.672, -6.924], [-3.777, 0.89, -5.668], [-1.258, 0.891, -5.664], [-6.294, 0.892, -5.665], [-5.035, 3.559, -5.667], [0.001, -0.0, -5.666], [-2.517, 7.12, -5.666], [-7.554, 3.559, -5.665], [-1.259, 4.452, -5.667], [-5.036, -0.002, -5.665], [-2.518, 3.56, -5.666], [-3.777, 4.451, -5.665], [-6.294, 4.45, -5.666], [-5.034, 2.671, -4.407], [-0.0, 2.67, -4.406], [-2.519, 2.671, -4.406], [-5.037, 6.23, -4.406], [-7.553, 6.232, -4.407], [-6.293, 1.78, -4.406], [-1.26, 1.78, -4.406], [-1.258, 5.34, -4.408], [-3.776, 1.778, -4.408], [-2.517, 6.231, -4.407], [-6.296, 5.34, -4.407], [-3.776, 5.341, -4.406], [0.0, 0.0, -3.147], [-1.259, 4.451, -3.147], [0.0, 3.561, -3.147], [-1.259, 0.89, -3.147], [-5.036, 0.0, -3.147], [-6.294, 4.451, -3.147], [-5.036, 3.561, -3.147], [-6.294, 0.89, -3.147], [-2.518, 0.0, -3.147], [-3.777, 4.451, -3.147], [-2.518, 3.561, -3.147], [-3.777, 0.89, -3.147], [-6.294, 1.78, -1.888], [0.0, 6.231, -1.888], [-6.294, 5.341, -1.888], [0.0, 2.67, -1.888], [-3.777, 1.78, -1.888], [-5.036, 6.231, -1.888], [-3.777, 5.341, -1.888], [-5.036, 2.67, -1.888], [-1.259, 1.78, -1.888], [-2.518, 6.231, -1.888], [-1.259, 5.341, -1.888], [-2.518, 2.67, -1.888], [-5.036, 3.561, -0.629], [-6.294, 0.89, -0.629], [-5.036, 0.0, -0.629], [-6.294, 4.451, -0.629], [-2.518, 3.561, -0.629], [-3.777, 0.89, -0.629], [-2.518, 0.0, -0.629], [-3.777, 4.451, -0.629], [0.0, 3.561, -0.629], [-1.259, 0.89, -0.629], [0.0, 0.0, -0.629], [-1.259, 4.451, -0.629], [-3.777, 5.341, 0.629], [-5.036, 2.67, 0.629], [-3.777, 1.78, 0.629], [-5.036, 6.231, 0.629], [-1.259, 5.341, 0.629], [-2.518, 2.67, 0.629], [-1.259, 1.78, 0.629], [-2.518, 6.231, 0.629], [-6.294, 5.341, 0.629], [-7.553, 2.67, 0.629], [-6.294, 1.78, 0.629], [-7.553, 6.231, 0.629], [-2.518, 0.0, 1.888], [-3.777, 4.451, 1.888], [-2.518, 3.561, 1.888], [-3.777, 0.89, 1.888], [0.0, 0.0, 1.888], [-1.259, 4.451, 1.888], [0.0, 3.561, 1.888], [-1.259, 0.89, 1.888], [-5.036, 0.0, 1.888], [-6.294, 4.451, 1.888], [-5.036, 3.561, 1.888], [-6.294, 0.89, 1.888], [-1.259, 1.78, 3.147], [-2.518, 6.231, 3.147], [-1.259, 5.341, 3.147], [-2.518, 2.67, 3.147], [-6.294, 1.78, 3.147], [-7.553, 6.231, 3.147], [-6.294, 5.341, 3.147], [-7.553, 2.67, 3.147], [-3.777, 1.78, 3.147], [-5.036, 6.231, 3.147], [-3.777, 5.341, 3.147], [-5.036, 2.67, 3.147], [-2.519, -0.001, 4.407], [-5.035, 3.56, 4.406], [-7.554, -0.001, 4.406], [-3.777, 0.891, 4.406], [-5.035, -0.001, 4.406], [-0.001, 3.561, 4.405], [-2.518, 3.56, 4.406], [-1.26, 0.89, 4.406], [-6.294, 4.451, 4.406], [-6.294, 0.89, 4.406], [-1.26, 4.452, 4.407], [-3.776, 4.452, 4.407], [-2.519, 6.232, 5.666], [-5.037, 6.231, 5.665], [-5.036, 2.671, 5.665], [-7.553, 6.232, 5.665], [-7.554, 2.671, 5.663], [-2.518, 2.67, 5.665], [-1.259, 1.779, 5.664], [-3.777, 1.779, 5.666], [-1.259, 5.34, 5.666], [-6.295, 1.78, 5.663], [-3.778, 5.34, 5.666], [-6.296, 5.338, 5.666], [-1.259, 0.892, 6.923], [-1.261, 4.452, 6.924], [-3.777, 4.451, 6.924], [-2.519, 7.122, 6.924], [-2.518, 3.557, 6.924], [-7.556, 3.559, 6.921], [-3.779, 0.891, 6.924], [-6.294, 0.893, 6.922], [-6.296, 4.449, 6.924], [-5.036, 3.559, 6.923], [-7.552, 7.121, 6.923], [-5.037, 7.12, 6.924], [-1.26, 1.784, 8.184], [-3.777, 5.342, 8.186], [-1.26, 5.344, 8.185], [-2.52, 6.228, 8.184], [-2.519, 2.668, 8.186], [-6.294, 5.346, 8.182], [-3.777, 1.784, 8.186], [-7.554, 2.667, 8.183], [-7.555, 6.228, 8.184], [-5.037, 2.666, 8.184], [-6.296, 1.782, 8.186], [-5.034, 6.229, 8.186], [-1.26, 0.874, 9.415], [-2.519, 0.02, 9.413], [-2.519, 3.575, 9.419], [-7.554, 0.022, 9.412], [-3.777, 0.874, 9.417], [-3.776, 4.429, 9.416], [-7.555, 3.576, 9.414], [-1.26, 4.43, 9.413], [-5.034, 3.576, 9.416], [-6.294, 4.427, 9.408], [-6.295, 0.874, 9.419], [-5.036, 0.02, 9.416], [-1.261, 1.465, 10.332], [-2.52, 6.551, 10.331], [-2.52, 2.984, 10.337], [-3.777, 1.465, 10.335], [-7.553, 6.553, 10.33], [-1.261, 5.021, 10.33], [-3.775, 5.02, 10.333], [-7.555, 2.985, 10.332], [-6.294, 5.018, 10.325], [-5.032, 2.984, 10.333], [-6.294, 1.465, 10.336], [-5.036, 6.551, 10.334], [-6.837, 2.662, 13.396], [-6.837, 6.222, 13.396], [-3.062, 2.662, 13.395], [-3.062, 6.222, 13.395], [-1.172, 4.442, 13.405], [-1.172, 0.882, 13.405], [-4.95, 0.881, 13.405], [-4.95, 4.442, 13.406], [-3.062, 0.881, 15.005], [-1.174, 2.661, 15.008], [-1.174, 6.222, 15.008], [-3.062, 4.442, 15.005], [-6.838, 4.442, 15.006], [-6.838, 0.881, 15.006], [-4.95, 6.222, 15.01], [-4.95, 2.661, 15.01], [-3.062, 2.661, 16.366], [-3.062, 6.222, 16.366], [-6.838, 2.661, 16.367], [-1.174, 0.881, 16.367], [-1.174, 4.442, 16.367], [-6.838, 6.222, 16.367], [-4.95, 0.881, 16.368], [-4.95, 4.441, 16.368], [-1.174, 0.88, 18.713], [-6.838, 6.221, 18.713], [-4.95, 0.88, 18.714], [-3.062, 6.221, 18.713], [-1.174, 4.441, 18.713], [-6.838, 2.66, 18.713], [-4.95, 4.441, 18.714], [-3.062, 2.66, 18.713], [-1.174, 6.221, 20.143], [-6.839, 4.441, 20.144], [-4.95, 6.221, 20.144], [-3.062, 4.441, 20.144], [-1.174, 2.66, 20.143], [-6.839, 0.88, 20.144], [-4.95, 2.66, 20.144], [-3.062, 0.88, 20.144], [-1.174, 0.88, 21.575], [-6.838, 6.221, 21.575], [-4.95, 0.88, 21.575], [-3.062, 6.221, 21.575], [-1.174, 4.44, 21.575], [-6.838, 2.66, 21.575], [-4.95, 4.44, 21.575], [-3.062, 2.66, 21.575]]}}], "notes_on_the_results": {"notes": ["at hole barriers under 0.59 eV the Fermi level is inside r²SCAN's own valence band, whose holes may hold the barrier up", "the search could add or remove atoms at the chemical potentials given, as if from a reservoir, and the interface energy includes what that gained; had the two crystals been their only source, with pure elements left over, the same cells would give 1.32 J/m², or less if those elements reacted in turn"]}, "run_times": ["structure search with the learned potential PET-MAD, 5 runs (220 to 288 atoms): 1,395 to 1,614 s each on 16 vCPUs (AMD EPYC, Intel Xeon).", "r²SCAN relaxation in our DFT code, 4 runs (220 to 288 atoms): 218 to 516 s each on 16 vCPUs (Intel Xeon).", "r²SCAN single point in our DFT code, 4 runs (220 to 288 atoms): 724 to 2,376 s each on 16 vCPUs (Intel Xeon)."]}